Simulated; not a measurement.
{"formula": "LaNi2Cu10", "space_group": "Fmmm", "property": "orbital make-up of the electronic states", "method": {"name": "r²SCAN, with Löwdin's projections of the states", "program": "our DFT code", "known_error": "In our tests on 61 crystals, our DFT code and VASP agreed within 0.05 eV on a centre and 1 point on a share nine times in ten, but another choice of orbitals often changes a share by 10 to 60% of itself, and typically moves a centre by 0.1 eV, or by 0.3 for an early metal's d and 0.7 for a metal's p."}, "notes": ["Our DFT code projects the states on free atoms' orbitals, made orthogonal by Löwdin's method, and our own script averages over energy, so counts and shares are approximate.", "A shell's centre is the mean energy of the middle 80% of its filled states, over all its element's atoms, and its marks are the means around their 10% and 90% points. Its count includes its share of the bonds, so a formally empty shell has one too.", "Energies are from the Fermi level, and states are counted down to −12 eV, or −17 for La 5d. A shell may have gaps between its marks, so its centre is a mean and needn't be a level. Weight in a distant band can pull a mark far out, and the centre too.", "Densities of states are of both spins, and are converged to about 5%, except beside narrow peaks and in dips. Those at the Fermi level are averaged over about 0.1 eV, so beside a steep edge they take in its tail.", "The d shell of La is wide enough to take in part of the neighbours' states, so its weight in the filled states and at the Fermi level can be too high.", "The f shell of La is empty in the free atom, so its count is mixed in from other states, and its weight in the filled states and at the Fermi level depends much on the projection."], "caution": "Some of these results are doubtful; see the notes after them.", "structure": {"cell": {"a": 4.801, "b": 11.871, "c": 11.961}, "sites": [["La", "4a", 0, 0, 0], ["Ni", "8e", 0.25, 0.25, 0], ["Cu", "8d", 0.25, 0, 0.25], ["Cu", "16m", 0, 0.1172, 0.384], ["Cu", "16m", 0, 0.1799, 0.1762]], "relaxed_in": "r²SCAN", "starting_structure": "a calculated one from the Alexandria database"}, "values": {"filled_shells": {"La 5d": {"electrons_per_atom": 2.5, "centre_eV": -3.13, "lower_mark_eV": -5.7, "upper_mark_eV": -0.5}, "La 4f": {"electrons_per_atom": 0.2, "centre_eV": -2.29, "lower_mark_eV": -4.3, "upper_mark_eV": -0.3}, "Ni 3d": {"electrons_per_atom": 8.9, "centre_eV": -1.64, "lower_mark_eV": -3.7, "upper_mark_eV": -0.5}, "Cu 3d": {"electrons_per_atom": 9.8, "centre_eV": -3.05, "lower_mark_eV": -4.4, "upper_mark_eV": -1.8}}, "states_at_the_fermi_level_per_eV_per_atom": 0.51, "mean_states_per_eV_per_atom_in_ranges_from_the_fermi_level": {"−1.5 to 0 eV": 0.93, "−0.3 to 0 eV": 0.51, "0 to 0.3 eV": 0.39, "0 to 1.5 eV": 0.42}, "shares_at_the_fermi_level_percent": {"Ni 3d": 28, "Cu 3d": 19, "La 5d": 12, "La 4f": 1, "the rest": 40}, "states_at_the_fermi_level_per_eV_per_atom_of_its_element": {"La 5d": 0.8, "La 4f": 0.09, "Ni 3d": 0.92, "Cu 3d": 0.13}}, "ground_state": {"method": "r²SCAN", "program": "our DFT code", "energy_above_hull_meV_per_atom": 43, "magnetic_order": "none"}, "notes_on_the_results": {"notes": ["Within 1.5 eV of the Fermi level the density of states, per eV and atom and averaged over about 0.1 eV, is highest (1.57) at −1.30 eV. Within 1.5 eV of the Fermi level it is lowest (0.29) at +0.55 eV.", "The rest of the states lies in shells that aren't named, such as most elements' outer s, or in no orbital, as between the atoms. At the Fermi level it is so large that the named shells are a poor description. Most metals' empty p shells aren't projected on, so their neighbours' counts and shares take in part of that weight."]}, "run_times": {"this_property": ["Our DFT code, r²SCAN single point with density of states (13 atoms, 9×9×9 k-mesh, 16×16×16 k-mesh for the density of states): 1.9 min on 16 vCPUs (Intel Xeon)."]}}